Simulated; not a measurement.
{"material": "In(101) on TiSi(001) (FeB structure)", "family": "metal films on silicides and a germanide", "design": {"metal": "In(101)", "substrate": "TiSi(001)"}, "interface": "In(101) on TiSi(001) (FeB structure)", "metal_structure": "body-centred tetragonal", "model": "A clean film on a clean face, at 0 K. It is strained to a common cell with at least six of its atoms to a layer, and never to a smaller one or a multiple of that, even where the two lattices match, so it usually meets the face at many different sites. The work of adhesion is the work to part them, or twice the metal's surface energy if that is less. The contact angle follows from it by the Young–Dupré equation.", "method": "r²SCAN+rVV10 with PAW at 450 eV, in the DFT code. The learned potential PET-MAD searched for the face's reconstruction and the film's placing, and DFT relaxed the lowest that it found, with the ceramic's lower half held and the film's outer layers rigid. There is no dipole correction. Each material's crystal and surface energy, and an insulator's band edges, were calculated once beforehand, and aren't among this design's timed runs.", "check_against_measurements": {"summary": "No measurement of wetting was found for these crystals, so the values are unchecked. On insulating oxides and halides, the same method's changes were 0.73 J/m² off, against 0.84 for predicting none.", "properties": {}}, "caution": "Some of these results are doubtful; see the notes after them.", "work_of_adhesion_J_per_m2": 1.03, "work_to_part_J_per_m2": 1.66, "work_to_part_before_sides_relax_J_per_m2": 2.05, "work_to_part_by_PET_MAD_J_per_m2": 1.34, "contact_angle_degrees": 0, "metal_surface_energy_J_per_m2": 0.52, "ceramic_surface_energy_mean_of_both_faces_J_per_m2": 2.23, "first_layer_above_highest_ceramic_atom_angstrom": 2.05, "first_layer_to_nearest_ceramic_atom": {"In–Ti": {"least_angstrom": 2.83, "mean_angstrom": 3.0}, "In–Si": {"least_angstrom": 2.75, "mean_angstrom": 2.93}}, "in_the_top_angstrom_of_a_cell_of_the_bare_face": "2 Si and 1 Ti", "area_angstrom2": 117.7, "film_principal_strains": [0.0273, 0.0052], "angle_as_laid_between_film_shortest_in_plane_bond_and_face_shortest_repeat_degrees": 90.0, "k_mesh": [4, 2, 1], "crystals": ["TiSi is indexed in Pnma, with a = 6.490 Å, b = 3.627 Å, c = 4.982 Å, as DFT relaxed it. It started from the Materials Project's entry mp-7092, which PET-MAD relaxed first."], "structure_relaxed_by_PET_MAD": {"cell_angstrom": [[-6.49, 0.0, 0.0], [0.0, -18.137, 0.0], [0.0, 0.0, 29.869]], "elements": ["Ti", "Ti", "Ti", "Ti", "Ti", "Si", "Si", "Si", "Si", "Si", "Si", "Si", "Si", "Si", "Si", "Ti", "Ti", "Ti", "Ti", "Ti", "Ti", "Ti", "Ti", "Ti", "Ti", "Si", "Si", "Si", "Si", "Si", "Si", "Si", "Si", "Si", "Si", "Ti", "Ti", "Ti", "Ti", "Ti", "Ti", "Ti", "Ti", "Ti", "Ti", "Si", "Si", "Si", "Si", "Si", "Si", "Si", "Si", "Si", "Si", "Ti", "Ti", "Ti", "Ti", "Ti", "Ti", "Ti", "Ti", "Ti", "Ti", "Si", "Si", "Si", "Si", "Si", "Si", "Si", "Si", "Si", "Si", "Ti", "Ti", "Ti", "Ti", "Ti", "In", "In", "In", "In", "In", "In", "In", "In", "In", "In", "In", "In", "In", "In", "In", "In", "In", "In", "In", "In", "In", "In", "In", "In", "In", "In", "In", "In", "In", "In", "In", "In", "In", "In", "In", "In", "In", "In", "In", "In", "In", "In", "In", "In", "In", "In", "In", "In"], "positions_angstrom": [[-5.133, -13.601, 5.613], [-5.133, -9.974, 5.613], [-5.133, -6.347, 5.613], [-5.133, -2.719, 5.613], [-5.133, -17.229, 5.613], [-3.449, -11.788, 5.5], [-3.449, -8.161, 5.5], [-3.449, -4.533, 5.5], [-3.449, -0.906, 5.5], [-3.449, -15.415, 5.5], [-0.272, -11.788, 6.439], [-0.272, -8.161, 6.439], [-0.272, -4.533, 6.439], [-0.272, -0.906, 6.439], [-0.272, -15.416, 6.439], [-2.139, -13.602, 6.701], [-2.139, -9.974, 6.701], [-2.139, -6.347, 6.701], [-2.139, -2.72, 6.701], [-2.139, -17.229, 6.701], [-4.405, -11.789, 7.97], [-4.405, -8.161, 7.97], [-4.405, -4.534, 7.97], [-4.405, -0.906, 7.97], [-4.405, -15.416, 7.97], [-6.224, -13.602, 8.013], [-6.224, -9.975, 8.013], [-6.224, -6.348, 8.013], [-6.224, -2.72, 8.013], [-6.224, -17.23, 8.013], [-2.959, -13.603, 9.078], [-2.959, -9.975, 9.078], [-2.959, -6.348, 9.078], [-2.959, -2.72, 9.078], [-2.959, -17.23, 9.078], [-1.141, -11.789, 9.159], [-1.141, -8.162, 9.159], [-1.141, -4.534, 9.159], [-1.141, -0.907, 9.159], [-1.141, -15.416, 9.159], [-5.342, -13.61, 10.46], [-5.34, -9.98, 10.442], [-5.338, -6.35, 10.437], [-5.34, -2.716, 10.442], [-5.344, -17.223, 10.462], [-3.525, -11.789, 10.527], [-3.526, -8.162, 10.524], [-3.528, -4.533, 10.528], [-3.527, -0.905, 10.532], [-3.525, -15.416, 10.531], [-0.272, -11.796, 11.59], [-0.274, -8.168, 11.566], [-0.274, -4.534, 11.564], [-0.278, -0.898, 11.589], [-0.282, -15.408, 11.608], [-2.092, -13.602, 11.668], [-2.081, -9.972, 11.661], [-2.075, -6.348, 11.641], [-2.079, -2.725, 11.652], [-2.092, -17.228, 11.672], [-4.361, -11.776, 12.928], [-4.351, -8.131, 12.935], [-4.347, -4.543, 12.953], [-4.356, -0.936, 12.945], [-4.338, -15.425, 12.944], [-6.173, -13.614, 13.116], [-6.162, -9.956, 13.037], [-6.189, -6.348, 12.984], [-6.18, -2.736, 13.002], [-6.191, -17.226, 13.074], [-2.986, -13.531, 14.109], [-3.01, -9.934, 14.117], [-2.95, -6.335, 14.089], [-2.953, -2.756, 14.111], [-2.968, -17.312, 14.135], [-1.178, -11.716, 14.075], [-1.153, -8.142, 14.098], [-1.127, -4.554, 14.119], [-1.146, -0.978, 14.127], [-1.237, -15.418, 14.14], [-5.266, -6.089, 15.609], [-8.147, -6.42, 16.561], [-8.019, -9.728, 16.505], [-5.132, -12.321, 15.78], [-5.156, -9.166, 15.749], [-8.186, -12.804, 16.632], [-6.392, -15.272, 16.74], [-5.283, -17.999, 15.722], [-3.505, -15.361, 16.234], [-8.291, -17.988, 16.71], [-8.098, -21.203, 16.6], [-5.236, -21.105, 15.659], [-4.132, -7.304, 18.284], [-7.125, -7.372, 19.203], [-5.635, -10.299, 18.78], [-4.025, -13.212, 18.689], [-9.04, -10.166, 19.17], [-7.096, -13.447, 19.27], [-5.687, -16.866, 19.119], [-4.174, -19.713, 18.344], [-9.058, -16.323, 19.116], [-7.316, -19.662, 19.181], [-5.67, -22.55, 18.938], [-9.035, -22.642, 19.068], [-3.986, -5.424, 21.67], [-7.232, -5.424, 21.67], [-5.609, -8.447, 21.67], [-3.986, -11.47, 21.67], [-8.854, -8.447, 21.67], [-7.232, -11.47, 21.67], [-5.609, -14.493, 21.67], [-3.986, -17.516, 21.67], [-8.854, -14.493, 21.67], [-7.232, -17.516, 21.67], [-5.609, -20.539, 21.67], [-8.854, -20.539, 21.67], [-5.609, -6.628, 24.369], [-8.854, -6.628, 24.369], [-7.232, -9.651, 24.369], [-5.609, -12.674, 24.369], [-3.986, -9.651, 24.369], [-8.854, -12.674, 24.369], [-7.232, -15.696, 24.369], [-5.609, -18.719, 24.369], [-3.986, -15.696, 24.369], [-8.854, -18.719, 24.369], [-7.232, -21.742, 24.369], [-3.986, -21.742, 24.369]]}, "structure_relaxed_by_DFT": {"cell_angstrom": [[-6.49, 0.0, 0.0], [0.0, -18.137, 0.0], [0.0, 0.0, 29.869]], "elements": ["Ti", "Ti", "Ti", "Ti", "Ti", "Si", "Si", "Si", "Si", "Si", "Si", "Si", "Si", "Si", "Si", "Ti", "Ti", "Ti", "Ti", "Ti", "Ti", "Ti", "Ti", "Ti", "Ti", "Si", "Si", "Si", "Si", "Si", "Si", "Si", "Si", "Si", "Si", "Ti", "Ti", "Ti", "Ti", "Ti", "Ti", "Ti", "Ti", "Ti", "Ti", "Si", "Si", "Si", "Si", "Si", "Si", "Si", "Si", "Si", "Si", "Ti", "Ti", "Ti", "Ti", "Ti", "Ti", "Ti", "Ti", "Ti", "Ti", "Si", "Si", "Si", "Si", "Si", "Si", "Si", "Si", "Si", "Si", "Ti", "Ti", "Ti", "Ti", "Ti", "In", "In", "In", "In", "In", "In", "In", "In", "In", "In", "In", "In", "In", "In", "In", "In", "In", "In", "In", "In", "In", "In", "In", "In", "In", "In", "In", "In", "In", "In", "In", "In", "In", "In", "In", "In", "In", "In", "In", "In", "In", "In", "In", "In", "In", "In", "In", "In"], "positions_angstrom": [[-5.133, -13.601, 5.613], [-5.133, -9.974, 5.613], [-5.133, -6.347, 5.613], [-5.133, -2.719, 5.613], [-5.133, -17.229, 5.613], [-3.449, -11.788, 5.5], [-3.449, -8.161, 5.5], [-3.449, -4.533, 5.5], [-3.449, -0.906, 5.5], [-3.449, -15.415, 5.5], [-0.272, -11.788, 6.439], [-0.272, -8.161, 6.439], [-0.272, -4.533, 6.439], [-0.272, -0.906, 6.439], [-0.272, -15.416, 6.439], [-2.139, -13.602, 6.701], [-2.139, -9.974, 6.701], [-2.139, -6.347, 6.701], [-2.139, -2.72, 6.701], [-2.139, -17.229, 6.701], [-4.405, -11.789, 7.97], [-4.405, -8.161, 7.97], [-4.405, -4.534, 7.97], [-4.405, -0.906, 7.97], [-4.405, -15.416, 7.97], [-6.224, -13.602, 8.013], [-6.224, -9.975, 8.013], [-6.224, -6.348, 8.013], [-6.224, -2.72, 8.013], [-6.224, -17.23, 8.013], [-2.959, -13.603, 9.078], [-2.959, -9.975, 9.078], [-2.959, -6.348, 9.078], [-2.959, -2.72, 9.078], [-2.959, -17.23, 9.078], [-1.141, -11.789, 9.159], [-1.141, -8.162, 9.159], [-1.141, -4.534, 9.159], [-1.141, -0.907, 9.159], [-1.141, -15.416, 9.159], [-5.351, -13.601, 10.477], [-5.352, -9.972, 10.452], [-5.347, -6.343, 10.44], [-5.353, -2.708, 10.45], [-5.352, -17.218, 10.476], [-3.525, -11.784, 10.532], [-3.523, -8.158, 10.523], [-3.527, -4.528, 10.533], [-3.525, -0.902, 10.533], [-3.525, -15.412, 10.534], [-0.292, -11.792, 11.597], [-0.291, -8.162, 11.56], [-0.29, -4.527, 11.563], [-0.295, -0.881, 11.593], [-0.297, -15.4, 11.602], [-2.12, -13.595, 11.685], [-2.107, -9.963, 11.668], [-2.098, -6.34, 11.651], [-2.099, -2.718, 11.659], [-2.12, -17.219, 11.685], [-4.367, -11.752, 12.927], [-4.35, -8.131, 12.911], [-4.352, -4.534, 12.943], [-4.363, -0.921, 12.931], [-4.339, -15.405, 12.936], [-6.217, -13.604, 13.112], [-6.206, -9.95, 13.022], [-6.208, -6.343, 12.96], [-6.217, -2.719, 12.984], [-6.225, -17.196, 13.084], [-3.018, -13.498, 14.137], [-3.005, -9.907, 14.132], [-2.976, -6.334, 14.104], [-2.967, -2.748, 14.116], [-3.001, -17.31, 14.154], [-1.187, -11.708, 14.117], [-1.143, -8.11, 14.12], [-1.118, -4.558, 14.141], [-1.158, -0.95, 14.145], [-1.284, -15.389, 14.14], [-5.295, -6.18, 15.596], [-8.241, -6.337, 16.562], [-8.158, -9.537, 16.548], [-5.252, -12.491, 15.775], [-5.224, -9.306, 15.68], [-8.351, -12.629, 16.71], [-6.536, -15.3, 16.77], [-5.295, -18.062, 15.727], [-3.566, -15.367, 16.201], [-8.378, -18.066, 16.748], [-8.167, -21.172, 16.562], [-5.262, -21.186, 15.615], [-4.15, -7.465, 18.295], [-7.1, -7.396, 19.14], [-5.762, -10.491, 18.718], [-4.041, -13.336, 18.709], [-9.162, -10.26, 19.157], [-7.077, -13.552, 19.192], [-5.681, -17.124, 18.968], [-4.152, -19.868, 18.323], [-9.071, -16.328, 19.056], [-7.262, -19.802, 19.131], [-5.618, -22.64, 18.883], [-9.013, -22.706, 19.034], [-3.962, -5.42, 21.594], [-7.207, -5.42, 21.594], [-5.584, -8.443, 21.594], [-3.962, -11.466, 21.594], [-8.83, -8.443, 21.594], [-7.207, -11.466, 21.594], [-5.584, -14.489, 21.594], [-3.962, -17.512, 21.594], [-8.83, -14.489, 21.594], [-7.207, -17.512, 21.594], [-5.584, -20.535, 21.594], [-8.83, -20.535, 21.594], [-5.584, -6.624, 24.293], [-8.83, -6.624, 24.293], [-7.207, -9.647, 24.293], [-5.584, -12.67, 24.293], [-3.962, -9.647, 24.293], [-8.83, -12.67, 24.293], [-7.207, -15.692, 24.293], [-5.584, -18.715, 24.293], [-3.962, -15.692, 24.293], [-8.83, -18.715, 24.293], [-7.207, -21.738, 24.293], [-3.962, -21.738, 24.293]]}, "work_of_adhesion_is_capped": "The calculated work to part is larger than the metal's own work of cohesion, so the work of adhesion is the latter. The work to part is the interface's, and a margin of under about 0.1 J/m² doesn't settle which would break first.", "notes_on_the_results": {"warnings": ["The first layer's atoms have moved sideways against one another by 0.8 Å in rms, so that layer has turned or rearranged under the rest of the film, and the results are for that structure. In PET-MAD this placing takes 1.34 J/m² to part, against a median of 1.33 for all 16."]}, "run_times": ["search of a film's placings with PET-MAD (128 atoms): 144 s on 16 vCPUs (AMD EPYC).", "r²SCAN+rVV10 relaxation of a slab, 5 runs (48 to 128 atoms): 44 to 323 s each on 16 vCPUs (AMD EPYC, Intel Xeon)."]}